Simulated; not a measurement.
{"formula": "LiMgIrH6", "space_group": "P-43m", "property": "band gap", "method": {"name": "HSE06, without phonons or spin–orbit coupling, but for the values that name the coupling", "program": "dft", "known_error": "In our tests on nine compounds of Pd, Pt or Ir without moments, none an oxide, fluoride or chloride, HSE06 missed the measured gap by 0.3 eV on average, either way."}, "notes": ["If this gap lies between the filled and the empty d levels of Ir, excitations within that shell can absorb light far below it.", "HSE06's band edges were sought on its k-mesh, at points where the ground state's bands lie at or near their edges, and where its own levels pointed to a narrower gap. So a place that symmetry doesn't fix is usually taken from those bands, and is only rough.", "The change that spin–orbit coupling makes to the gap is from HSE06 made self-consistent with it.", "Coordinates of k are in the reciprocal axes of the conventional cell."], "values": {"band_gap_eV": 4.58, "gap_type": "indirect", "valence_top_at": "near k = (0.37, 0.37, 0)", "conduction_bottom_at": "Γ", "least_direct_gap_eV": 5.06, "least_direct_gap_at": "Γ", "band_gap_with_spin_orbit_eV": 4.52, "least_direct_gap_with_spin_orbit_eV": 4.88}, "structure": {"cell": {"a": 6.641}, "sites": [["Li", "1a", 0, 0, 0], ["Li", "3d", 0.5, 0, 0], ["Mg", "1b", 0.5, 0.5, 0.5], ["Mg", "3c", 0, 0.5, 0.5], ["Ir", "4e", 0.2578, 0.2578, 0.2578], ["H", "12i", 0.2495, 0.2495, 0.506], ["H", "12i", 0.2516, 0.2516, 0.0095]], "relaxed_in": "r²SCAN", "starting_structure": "a calculated one from the Materials Project"}, "ground_state": {"method": "r²SCAN", "program": "dft", "energy_above_hull_meV_per_atom": 0, "band_gap_eV": 3.95, "band_gap_with_spin_orbit_eV": 3.88, "magnetic_order": "none"}, "run_times": {"this_property": ["HSE06 single point with band energies, 2 runs (36 atoms, 3×3×3 k-mesh): 14 s (bands at 4 k-points) and 16 s (bands at 2 k-points) on 16 vCPUs (AMD EPYC).", "HSE06+SOC single point with band energies (36 atoms, 3×3×3 k-mesh, bands at 2 k-points): 2.5 min on 32 vCPUs (Intel Xeon).", "Together these used 89 vCPU-minutes."]}}